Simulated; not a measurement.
{"formula": "KHCO3", "space_group": "P2_1/c", "property": "Seebeck coefficient against doping and temperature", "of": {"carriers": "holes"}, "method": {"name": "Boltzmann equation at a constant relaxation time, on HSE06's bands with spin–orbit coupling, as our own script fitted them to its levels and r²SCAN's", "program": "The DFT code and BoltzTraP2 26.3.1", "known_error": "In our only tests with gaps over 1 eV in r²SCAN, on three oxides and TiCoSb, whose gaps reach 2.2 eV, it fell short of all 14 measured coefficients, typically by a third. Our checks add no k-points between the lines that a note describes, so a value can occasionally be off by several times what they show, above all where many bands cross near an edge, as in a supercell."}, "notes": ["Each mass is that of one parabolic band with as many holes and the same conductivity or Seebeck coefficient.", "While one sign of carrier conducts, the coefficient depends on how the relaxation time changes with energy, and not on its length. The second set of values has scattering in proportion to the density of states, which in doped crystals missed measurements by more, nearly always falling short, and sometimes had the wrong sign.", "The highest power factor is sought among the dopings of 10¹⁷ to 10²¹ per cm³ that give the coefficient the carriers' own sign, and leave the Fermi level within 0.5 eV of the gap.", "Doping only moves the Fermi level in the static crystal's bands, which is crude at 10²¹ per cm³. Phonon drag and polarons are left out, and whether the crystal can be so doped or so heated isn't calculated.", "The remaining notes are on the crystal's structure and ground state.", "The gap in r²SCAN+rVV10 is typically 20 to 30% too narrow, by our tests."], "caution": "Some of these results are doubtful; see the notes after them.", "structure": {"cell": {"a": 3.62, "b": 5.572, "c": 14.984, "beta": 105.48}, "sites": [["K", "4e", 0.0364, 0.0363, 0.166], ["H", "4e", 0.4818, 0.6948, 0.014], ["C", "4e", 0.3761, 0.5266, 0.1182], ["O", "4e", 0.2816, 0.5473, 0.1923], ["O", "4e", 0.4213, 0.7328, 0.0748], ["O", "4e", 0.4321, 0.1703, 0.5816]], "relaxed_in": "r²SCAN+rVV10", "starting_structure": "a measured one, of the deuterated compound, from the Crystallography Open Database"}, "values": {"net_doping_per_cm3": [1e+18, 1e+19, 1e+20, 1e+21], "seebeck_coefficient_microvolt_per_K": {"300 K": [719, 521, 324, 137], "600 K": [781, 582, 384, 186], "900 K": [800, 602, 403, 201]}, "seebeck_coefficient_with_scattering_by_density_of_states_microvolt_per_K": {"300 K": [664, 466, 269, 83], "600 K": [740, 542, 344, 147], "900 K": [773, 574, 376, 175]}, "seebeck_coefficient_by_axis_microvolt_per_K": {"best conducting": {"300 K": [718, 520, 323, null], "600 K": [null, null, null, null], "900 K": [null, null, null, null]}, "second": {"300 K": [722, 524, 327, 140], "600 K": [776, 578, 379, 179], "900 K": [794, 595, 396, 193]}, "third": {"300 K": [713, 514, 317, null], "600 K": [null, null, null, null], "900 K": [null, null, null, null]}}, "conductivity_over_relaxation_time_1e18_per_ohm_m_s": {"300 K": [0.0056, 0.056, 0.55, 4.5], "600 K": [0.0031, 0.031, 0.3, null], "900 K": [null, null, null, null]}, "conductivity_over_relaxation_time_by_axis_1e18_per_ohm_m_s": {"best conducting": {"300 K": [0.012, 0.12, 1.1, null], "600 K": [null, null, null, null], "900 K": [null, null, null, null]}, "second": {"300 K": [0.0047, 0.046, 0.46, 3.8], "600 K": [0.0026, 0.025, 0.25, 2.2], "900 K": [0.0016, 0.016, 0.16, 1.5]}, "third": {"300 K": [0.00045, 0.0045, 0.044, null], "600 K": [null, null, null, null], "900 K": [null, null, null, null]}}, "fermi_level_below_the_valence_band_top_eV": {"300 K": [-0.16, -0.1, -0.04, 0.03], "600 K": [-0.38, -0.27, -0.15, -0.02], "900 K": [-0.62, -0.44, -0.26, -0.08]}, "conductivity_mass_in_electron_masses": {"300 K": [5.0, 5.1, 5.2, 6.3], "600 K": [9.2, 9.2, 9.3, null], "900 K": [null, null, null, null]}, "seebeck_mass_in_electron_masses": {"300 K": [5.7, 5.7, 5.7, 5.4], "600 K": [4.6, 4.6, 4.6, 4.2], "900 K": [3.6, 3.6, 3.6, 3.2]}, "highest_power_factor_over_relaxation_time_1e10_W_per_m_K2_s": {"300 K": 9.1, "600 K": null, "900 K": null}, "doping_at_that_power_factor_per_cm3": {"300 K": 6e+20, "600 K": null, "900 K": null}, "seebeck_coefficient_at_that_power_factor_microvolt_per_K": {"300 K": 181, "600 K": null, "900 K": null}, "gap_of_these_bands_eV": 7.2}, "ground_state": {"method": "r²SCAN+rVV10", "program": "dft", "energy_above_hull_meV_per_atom": 0, "magnetic_order": "none"}, "notes_on_the_results": {"notes": ["The holes are so heavy that they may hop rather than move in bands, which the calculation assumes.", "The bands are r²SCAN's, corrected by a fit to HSE06's own levels at 38 k-points. Near the edges the fit misses a point that is left out of it by about 6 meV, on average.", "The bands have a gap of 7.20 eV, against a gap of 5.97 eV in r²SCAN with spin–orbit coupling.", "The sums count the calculated bands' states within 1.2 eV of the band edges, with BoltzTraP2's limit on the Fermi function's argument (fd._FD_XMAX) set to 60. For the second set, our script finds the mean squared velocity at each energy in bins of 0.005 meV, on up to eight randomly shifted k-meshes.", "BoltzTraP2 interpolated the bands from 666 k-points that symmetry leaves distinct, and misses further points near the edges by about 1 meV. The crystal's lattice planes lie up to 14.4 Å apart, so each k-point near a band edge was put on a line of 16 across the zone, at right angles to those planes. As a check, the sums were repeated with lines of half as many, and with a Fourier series that is smoother from one line to the next, each time with other random shifts. That changes the given tables of Seebeck coefficients and conductivities by 5% or less, with a coefficient's size taken as at least 86 μV/K and at most 500. Any that it changes by over 5%, or doesn't give, is null, as is an axis's coefficient wherever its conductivity is. So is any mass or power factor that rests on one, or itself changes by over 10%, or whose best doping isn't settled.", "The values without an axis are for grains of all orientations side by side. In so low a symmetry the axes are the conductivity's principal ones, which are found anew at each doping and temperature. It can conduct under 5% as well along the third as it does at best, so the coefficient there is of little use.", "The remaining notes are on the crystal's structure and ground state.", "Its volume ends 5% smaller than in the measured structure from which it began. The calculation leaves out thermal and zero-point expansion."]}, "run_times": {"this_property": ["r²SCAN single point (24 atoms, 30 k-points): 8 s on 4 vCPUs (AMD EPYC).", "r²SCAN single point (24 atoms, 140 k-points): 10 s on 16 vCPUs (AMD EPYC).", "r²SCAN single point with band energies (24 atoms, 30 k-points, bands at 70 k-points): 9 s on 16 vCPUs (AMD EPYC).", "r²SCAN single point with band energies (24 atoms, 30 k-points, bands at 5 k-points): 8 s on 4 vCPUs (AMD EPYC).", "r²SCAN+SOC single point with band energies, 5 runs (24 atoms, 30 k-points): from 12 s (bands at 8 k-points) to 44 s (bands at 73 k-points) on 16 vCPUs (AMD EPYC), summing to 2.0 min.", "Gaussian-process model of a hybrid's correction to the bands, 3 runs: 1 s each on 4 vCPUs, summing to 3 s.", "HSE06+SOC single point with band energies, 2 runs (24 atoms, 18 k-points, light settings): 90 s (bands at 12 k-points) and 2.2 min (bands at 18 k-points) on 16 vCPUs (AMD EPYC).", "r²SCAN+SOC single point with band energies, 5 runs (24 atoms, 30 k-points): from 42 s to 98 s (both of those: bands at 109 k-points) on 16 vCPUs (Intel Xeon), summing to 4.8 min.", "BoltzTraP2, band interpolation and Boltzmann transport, 3 runs (24 atoms, 16 bands): from 46 s (338 irreducible k-points) to 76 s (666 irreducible k-points) on 4 vCPUs (AMD EPYC), summing to 3.1 min.", "Together these used 3.1 vCPU-hours."]}}